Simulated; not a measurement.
{"formula": "NaBr·2H2O", "space_group": "P2_1/c", "property": "Bader charges", "method": {"name": "r²SCAN+rVV10, with Bader's analysis of the density", "program": "our DFT code", "known_error": "In our tests on over 100 crystals, our DFT code's and VASP's mean charges of an element differed by 0.01 e in the median, and by about 0.3 e at most, in perchlorates, where our DFT code's match a calculation with all the electrons."}, "notes": ["A Bader charge is not an oxidation state: in a salt it's usually smaller, and in an alloy it also counts how the atoms share the space.", "Our own script averages the atoms' charges, and gives any maximum of the density on a bond between two like atoms of a non-metal or metalloid to those atoms.", "The remaining notes are on the crystal's structure and ground state.", "The gap in r²SCAN+rVV10 is typically 20 to 30% too narrow, by our tests."], "values": {"mean_charges_e": {"Na": 0.89, "O": -1.25, "H": 0.59, "Br": -0.76}, "mean_basin_volumes_Å3": {"Na": 8.6, "O": 19.9, "H": 2.5, "Br": 41.3}}, "structure": {"cell": {"a": 6.553, "b": 10.271, "c": 6.637, "beta": 115.31}, "sites": [["Na", "4e", 0.0099, 0.1674, 0.4533], ["O", "4e", 0.2073, 0.6851, 0.8303], ["O", "4e", 0.2211, 0.0115, 0.7234], ["H", "4e", 0.2183, 0.5969, 0.7807], ["H", "4e", 0.2434, 0.0405, 0.8714], ["H", "4e", 0.3609, 0.7036, 0.9373], ["H", "4e", 0.3707, 0.5135, 0.2392], ["Br", "4e", 0.2948, 0.1195, 0.2182]], "relaxed_in": "r²SCAN+rVV10", "starting_structure": "a calculated one from the Materials Project"}, "ground_state": {"method": "r²SCAN+rVV10", "program": "our DFT code", "energy_above_hull_meV_per_atom": 0, "magnetic_order": "none"}, "run_times": {"this_property": ["Our DFT code, r²SCAN+rVV10 single point with Bader charges (32 atoms, 96 k-points): 18 s on 16 vCPUs (AMD EPYC)."]}}